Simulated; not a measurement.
{"formula": "C20H14Te2", "space_group": "C2/c", "property": "spin–orbit splittings at the band edges", "method": {"name": "r²SCAN with spin–orbit coupling", "program": "dft", "known_error": "In our tests on 11 semiconductors with no atom heavier than tellurium, r²SCAN's split-off energies were typically 5% under the measured ones (in Carrier and Wei, arXiv:cond-mat/0403409), while its gaps are usually too narrow, and its spin splittings have had only one test against measurement (Sakano et al., arXiv:1205.3005)."}, "notes": ["The bands, and so the gap, were made self-consistent with spin–orbit coupling, with no atom moved.", "The crystal has an inversion, which with time reversal keeps every level twofold, so no band's spins are split.", "Coordinates of k are in the reciprocal axes of the conventional cell.", "The remaining notes are on the crystal's structure and ground state.", "In a crystal of molecules, the gap in r²SCAN+rVV10 was typically 35 to 45% narrower than by G₀W₀ in our tests."], "structure": {"cell": {"a": 15.983, "b": 7.745, "c": 14.171, "beta": 115.74}, "sites": [["C", "8f", 0.0265, 0.228, 0.4019], ["C", "8f", 0.0563, 0.3964, 0.4242], ["C", "8f", 0.0796, 0.0907, 0.4644], ["C", "8f", 0.1417, 0.4354, 0.5124], ["C", "8f", 0.1616, 0.1236, 0.5502], ["C", "8f", 0.1773, 0.3956, 0.0407], ["C", "8f", 0.1944, 0.2946, 0.5767], ["C", "8f", 0.1905, 0.0043, 0.308], ["C", "8f", 0.222, 0.1704, 0.3336], ["C", "8f", 0.2411, 0.1337, 0.8719], ["H", "8f", 0.0385, 0.2003, 0.1652], ["H", "8f", 0.0544, 0.0404, 0.9437], ["H", "8f", 0.1389, 0.2885, 0.9919], ["H", "8f", 0.1264, 0.0223, 0.7391], ["H", "8f", 0.1834, 0.279, 0.2861], ["H", "8f", 0.203, 0.0193, 0.5996], ["H", "8f", 0.2151, 0.2645, 0.8518], ["Te", "8f", 0.0318, 0.4075, 0.6752]], "relaxed_in": "r²SCAN+rVV10", "starting_structure": "a measured one from the Crystallography Open Database"}, "values": {"r²SCAN_gap_without_the_coupling_eV": 2.58, "r²SCAN_gap_with_the_coupling_eV": 2.55, "valence_top_at": "near k = (0.04, 0.49, −0.04)", "conduction_bottom_at": "near k = (0.75, 0.33, −0.63)", "valence_spin_splitting_meV": 0, "valence_spin_splitting_coefficient_α_eV_Å": 0, "conduction_spin_splitting_meV": 0, "conduction_spin_splitting_coefficient_α_eV_Å": 0}, "ground_state": {"method": "r²SCAN+rVV10", "program": "dft", "energy_above_hull_meV_per_atom": 186, "magnetic_order": "none"}, "notes_on_the_results": {"notes": ["Without the coupling, neither edge is a threefold level that lies clear of the other bands, so no split-off energy is given.", "The remaining notes are on the crystal's structure and ground state.", "Its volume ends 6% smaller than in the measured structure from which it began. The calculation leaves out thermal and zero-point expansion."]}, "run_times": {"this_property": ["r²SCAN single point, 2 runs (72 atoms): 11 s (15 k-points) and 12 s (64 k-points) on 16 vCPUs.", "r²SCAN single point with band energies, 2 runs (72 atoms, 15 k-points): 19 s (bands at 62 k-points) and 22 s (bands at 45 k-points) on 16 vCPUs (AMD EPYC).", "r²SCAN+SOC single point with band energies (72 atoms, 15 k-points, with a search for the band edges over many further k-points): 23 s on 16 vCPUs (AMD EPYC).", "Together these used 23 vCPU-minutes."]}}